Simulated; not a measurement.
{"formula": "Ba2B10O17", "space_group": "P-1", "property": "electric field gradients and quadrupole couplings", "method": {"name": "r²SCAN", "program": "dft", "known_error": "In our tests on 74 crystals, 83 quadrupole couplings of various elements lay typically 10% from the measured ones, and within 25% four times in five, though small ones can be far off."}, "notes": ["The gradients are for atoms at rest. Vzz is the tensor's principal value of largest size. A coupling is the size of eQVzz/h, for the isotope's tabulated quadrupole moment Q (Stone, IAEA, INDC(NDS)-0833, 2021). A site's number counts its element's sites in the structure's order.", "The remaining notes are on the crystal's structure and ground state.", "The gap in r²SCAN is typically 20 to 30% too narrow, by our tests."], "caution": "Some of these results are doubtful; see the notes after them.", "structure": {"cell": {"a": 6.732, "b": 9.926, "c": 10.116, "alpha": 76.09, "beta": 82.74, "gamma": 72.88}, "sites": [["Ba", "2i", 0.2279, 0.4775, 0.2097], ["Ba", "2i", 0.2477, 0.0219, 0.278], ["B", "2i", 0.0142, 0.7686, 0.4742], ["B", "2i", 0.1356, 0.2497, 0.9798], ["B", "2i", 0.2164, 0.7069, 0.8839], ["B", "2i", 0.2365, 0.5045, 0.5308], ["B", "2i", 0.247, 0.1071, 0.6979], ["B", "2i", 0.2698, 0.9905, 0.9532], ["B", "2i", 0.2727, 0.7991, 0.6299], ["B", "2i", 0.3008, 0.3894, 0.7828], ["B", "2i", 0.3577, 0.2436, 0.4765], ["B", "2i", 0.5038, 0.729, 0.0108], ["O", "2i", 0.0509, 0.1337, 0.6602], ["O", "2i", 0.0706, 0.6654, 0.9774], ["O", "2i", 0.1343, 0.0976, 0.0087], ["O", "2i", 0.121, 0.6242, 0.4482], ["O", "2i", 0.1603, 0.3117, 0.8327], ["O", "2i", 0.1564, 0.7767, 0.7538], ["O", "2i", 0.1668, 0.2311, 0.4301], ["O", "2i", 0.1674, 0.8293, 0.5153], ["O", "2i", 0.2491, 0.498, 0.6675], ["O", "2i", 0.2949, 0.2629, 0.0552], ["O", "2i", 0.3216, 0.0087, 0.8155], ["O", "2i", 0.3642, 0.8659, 0.0396], ["O", "2i", 0.3462, 0.3953, 0.4693], ["O", "2i", 0.3976, 0.1577, 0.6145], ["O", "2i", 0.4157, 0.6702, 0.9194], ["O", "2i", 0.4742, 0.8022, 0.6258], ["O", "2i", 0.469, 0.374, 0.8519]], "relaxed_in": "r²SCAN", "starting_structure": "a measured one from the Crystallography Open Database"}, "values": {"sites": {"Ba1": {"Vzz_1e21_V_per_m2": 8.43, "asymmetry": 0.59, "isotope": "137Ba", "quadrupole_coupling_size_MHz": 48.1, "highest_NQR_line_MHz": 25.4}, "Ba2": {"Vzz_1e21_V_per_m2": -5.66, "asymmetry": 0.84, "isotope": "137Ba", "quadrupole_coupling_size_MHz": 32.3, "highest_NQR_line_MHz": 17.9}, "B1": {"Vzz_1e21_V_per_m2": -0.38, "asymmetry": 0.69, "Vzz_axis": "at 25° to its shortest bond (to O)", "isotope": "11B", "quadrupole_coupling_size_MHz": 0.371, "highest_NQR_line_MHz": 0.199}, "B2": {"Vzz_1e21_V_per_m2": -0.39, "asymmetry": 0.16, "Vzz_axis": "towards a neighbouring O", "isotope": "11B", "quadrupole_coupling_size_MHz": 0.378, "highest_NQR_line_MHz": 0.19}, "B3": {"Vzz_1e21_V_per_m2": 2.91, "asymmetry": 0.14, "Vzz_axis": "at 86° to its shortest bond (to O)", "isotope": "11B", "quadrupole_coupling_size_MHz": 2.85, "highest_NQR_line_MHz": 1.43}, "B4": {"Vzz_1e21_V_per_m2": 2.49, "asymmetry": 0.31, "Vzz_axis": "at 86° to its shortest bond (to O)", "isotope": "11B", "quadrupole_coupling_size_MHz": 2.44, "highest_NQR_line_MHz": 1.24}, "B5": {"Vzz_1e21_V_per_m2": 2.55, "asymmetry": 0.18, "Vzz_axis": "at 89° to its shortest bond (to O)", "isotope": "11B", "quadrupole_coupling_size_MHz": 2.5, "highest_NQR_line_MHz": 1.26}, "B6": {"Vzz_1e21_V_per_m2": 2.54, "asymmetry": 0.3, "Vzz_axis": "at 87° to its shortest bond (to O)", "isotope": "11B", "quadrupole_coupling_size_MHz": 2.49, "highest_NQR_line_MHz": 1.26}, "B7": {"Vzz_1e21_V_per_m2": 2.64, "asymmetry": 0.25, "Vzz_axis": "at 87° to its shortest bond (to O)", "isotope": "11B", "quadrupole_coupling_size_MHz": 2.59, "highest_NQR_line_MHz": 1.31}, "B8": {"Vzz_1e21_V_per_m2": 2.58, "asymmetry": 0.17, "Vzz_axis": "at 89° to its shortest bond (to O)", "isotope": "11B", "quadrupole_coupling_size_MHz": 2.53, "highest_NQR_line_MHz": 1.27}, "B9": {"Vzz_1e21_V_per_m2": 0.23, "asymmetry": 0.9, "Vzz_axis": "at 83° to its shortest bond (to O)", "isotope": "11B", "quadrupole_coupling_size_MHz": 0.227, "highest_NQR_line_MHz": 0.128}, "B10": {"Vzz_1e21_V_per_m2": -0.41, "asymmetry": 0.22, "Vzz_axis": "at 17° to its shortest bond (to O)", "isotope": "11B", "quadrupole_coupling_size_MHz": 0.399, "highest_NQR_line_MHz": 0.201}, "O1": {"Vzz_1e21_V_per_m2": 7.93, "asymmetry": 0.2, "isotope": "17O", "quadrupole_coupling_size_MHz": 4.91, "highest_NQR_line_MHz": 1.46}, "O2": {"Vzz_1e21_V_per_m2": 8.97, "asymmetry": 0.82, "isotope": "17O", "quadrupole_coupling_size_MHz": 5.55, "highest_NQR_line_MHz": 1.51}, "O3": {"Vzz_1e21_V_per_m2": 9.18, "asymmetry": 0.66, "isotope": "17O", "quadrupole_coupling_size_MHz": 5.68, "highest_NQR_line_MHz": 1.59}, "O4": {"Vzz_1e21_V_per_m2": 8.97, "asymmetry": 0.2, "isotope": "17O", "quadrupole_coupling_size_MHz": 5.55, "highest_NQR_line_MHz": 1.65}, "O5": {"Vzz_1e21_V_per_m2": 8.06, "asymmetry": 0.43, "isotope": "17O", "quadrupole_coupling_size_MHz": 4.99, "highest_NQR_line_MHz": 1.45}, "O6": {"Vzz_1e21_V_per_m2": 9.08, "asymmetry": 0.72, "isotope": "17O", "quadrupole_coupling_size_MHz": 5.62, "highest_NQR_line_MHz": 1.56}, "O7": {"Vzz_1e21_V_per_m2": 8.89, "asymmetry": 0.75, "isotope": "17O", "quadrupole_coupling_size_MHz": 5.5, "highest_NQR_line_MHz": 1.52}, "O8": {"Vzz_1e21_V_per_m2": 9.56, "asymmetry": 0.65, "isotope": "17O", "quadrupole_coupling_size_MHz": 5.92, "highest_NQR_line_MHz": 1.66}, "O9": {"Vzz_1e21_V_per_m2": 9.99, "asymmetry": 0.22, "isotope": "17O", "quadrupole_coupling_size_MHz": 6.18, "highest_NQR_line_MHz": 1.84}, "O10": {"Vzz_1e21_V_per_m2": 8.37, "asymmetry": 0.82, "isotope": "17O", "quadrupole_coupling_size_MHz": 5.18, "highest_NQR_line_MHz": 1.41}, "O11": {"Vzz_1e21_V_per_m2": 9.79, "asymmetry": 0.04, "isotope": "17O", "quadrupole_coupling_size_MHz": 6.06, "highest_NQR_line_MHz": 1.82}, "O12": {"Vzz_1e21_V_per_m2": 9.04, "asymmetry": 0.29, "isotope": "17O", "quadrupole_coupling_size_MHz": 5.59, "highest_NQR_line_MHz": 1.65}, "O13": {"Vzz_1e21_V_per_m2": 10.1, "asymmetry": 0.66, "isotope": "17O", "quadrupole_coupling_size_MHz": 6.27, "highest_NQR_line_MHz": 1.76}, "O14": {"Vzz_1e21_V_per_m2": 8.04, "asymmetry": 0.09, "isotope": "17O", "quadrupole_coupling_size_MHz": 4.98, "highest_NQR_line_MHz": 1.49}, "O15": {"Vzz_1e21_V_per_m2": 10.0, "asymmetry": 0.93, "isotope": "17O", "quadrupole_coupling_size_MHz": 6.22, "highest_NQR_line_MHz": 1.66}, "O16": {"Vzz_1e21_V_per_m2": 9.3, "asymmetry": 0.43, "isotope": "17O", "quadrupole_coupling_size_MHz": 5.76, "highest_NQR_line_MHz": 1.67}, "O17": {"Vzz_1e21_V_per_m2": 7.81, "asymmetry": 0.16, "isotope": "17O", "quadrupole_coupling_size_MHz": 4.84, "highest_NQR_line_MHz": 1.44}}}, "ground_state": {"method": "r²SCAN", "program": "dft", "energy_above_hull_meV_per_atom": 0, "magnetic_order": "none"}, "notes_on_the_results": {"notes": ["By Löwdin's projections, B3's p orbital along the axis of Vzz holds 0.46 electrons, and the two across it 0.63 each on average; B7's p orbital along the axis of Vzz holds 0.49 electrons, and the two across it 0.62 each on average; B8's p orbital along the axis of Vzz holds 0.51 electrons, and the two across it 0.62 each on average. These counts move charge from anions to cations, so they compare only between sites with like neighbours, and to about 0.03 electron. In our tests an imbalance of under 0.2 electron followed the gradient poorly.", "Where the asymmetry is near 1, Vzz's sign and axis say little."]}, "run_times": {"this_property": ["r²SCAN single point with electric field gradients (58 atoms, 72 k-points): 31 s on 16 vCPUs (AMD EPYC).", "r²SCAN single point (58 atoms, 72 k-points): 49 s on 16 vCPUs (AMD EPYC).", "Together these used 21 vCPU-minutes."]}}